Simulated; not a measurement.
{"formula": "CrSeS", "space_group": "P-3m1", "property": "relaxed structure and formation energy", "method": {"name": "r²SCAN+rVV10", "program": "dft", "known_error": "On layered crystals in our tests, it missed measured formation enthalpies by 0.08 eV per atom and volumes by 1.9% on average. Its competing phases and elements may have used one too. Put on one zero, their energies agreed within 0.13 meV per atom in nine of ten, but about one magnetic run in fifty ended in another state."}, "notes": ["A learned potential took the relaxation's first steps, and DFT finished it. No distortion of lower symmetry was looked for, except any that an order of spins or orbitals brings, so the crystal may be unstable against one.", "The hull is built from a list of measured and predicted phases of these elements, in the same method. Most of those were relaxed by a learned potential and then loosely by DFT, which in a few left the potential's cell as it was.", "In our tests the cohesive energies of 22 transition metals missed by 0.4 eV per atom on average, and a compound carries its elements' errors in proportion.", "Its gap is called direct or indirect in the zone of the magnetic cell, which is 4 times as large as the crystal's primitive cell and folds its bands.", "Without a U, the gap in r²SCAN+rVV10 of a compound with moments on an open d shell can be several times too narrow.", "r²SCAN+rVV10 can choose the wrong magnetic order, or give one to a crystal that really has none."], "caution": "Some of these results are doubtful; see the notes after them.", "structure": {"cell": {"a": 3.214, "c": 12.527}, "sites": [["Cr", "2c", 0, 0, 0.2341], ["Se", "2d", "1/3", "2/3", 0.3635], ["S", "2d", "1/3", "2/3", 0.1224]], "relaxed_in": "r²SCAN+rVV10", "before_relaxation": {"source": "a calculated one from the Open Quantum Materials Database", "space_group": "P-3m1", "cell": {"a": 3.124, "c": 14.095}, "sites": [["Cr", "2c", 0, 0, 0.2455], ["Se", "2d", "1/3", "2/3", 0.3601], ["S", "2d", "1/3", "2/3", 0.1443]]}}, "values": {"formation_energy_eV_per_atom": -0.615, "energy_above_hull_meV_per_atom": 205, "cohesive_energy_eV_per_atom": 3.79, "band_gap_eV": 0.35, "gap_is_direct": false, "least_direct_gap_eV": 0.58, "density_g_per_cm3": 4.83, "volume_Å3_per_atom": 18.68, "magnetic_order": "antiferromagnetic", "kind_of_order_is_decided_in_this_method": false, "net_moment_μB_per_formula_unit": 0.0, "dimensions_of_bonding": 2, "is_polar": false, "nearest_neighbours_Å": {"Cr–S": 2.32, "Cr–Se": 2.46}, "neighbours": {"Cr": "3 S at 2.32 Å and 3 Se at 2.46 Å [CrS₃Se₃ trigonal prism]", "Se": "3 Cr at 2.46 Å", "S": "3 Cr at 2.32 Å"}, "shortest_distances_of_other_pairs_Å": {"Cr–Cr": 3.21}, "lowest_mixture_of_other_formulas": [{"formula": "Cr2S3", "space_group": "R-3", "share_of_atoms": 0.556, "formation_energy_eV_per_atom": -1.059, "structure_is_from": "the Materials Project"}, {"formula": "Cr2Se3", "space_group": "R-3", "share_of_atoms": 0.278, "formation_energy_eV_per_atom": -0.834, "structure_is_from": "the Materials Project"}, {"formula": "Se", "share_of_atoms": 0.167}], "energy_above_that_mixture_meV_per_atom": 205}, "notes_on_the_results": {"notes": ["Through its 3 Se and 3 S, Cr shares edges with 6 Cr.", "The strongest bonds, judged by their lengths, form layers, and the shortest contact between those is S–S at 3.58 Å.", "The formation energy is relative to antiferromagnetic bcc Cr, trigonal Se and orthorhombic S₈.", "Another structure of this formula, one built by analogy in space group P-6m2, lies 19 meV per atom above the crystal.", "The magnetic order is undecided, since the states that were compared may fill their orbitals differently.", "In its magnetic order, a distortion strains the crystal by up to 0.7% and shifts atoms by up to 0.02 Å, which is averaged out in the structure that is given."]}, "run_times": {"relaxation_and_ground_state": ["The learned potential PET-OMat, first guess at the structure, which DFT may not use (6 atoms): 12 s on 4 vCPUs (AMD EPYC).", "r²SCAN+rVV10 single point, 21 runs: from 8 s (6 atoms, 225 k-points, light settings) to 20 s (6 atoms, 441 k-points, spin-polarised, light settings) on 4 vCPUs, summing to 4.5 min.", "r²SCAN+rVV10 single point, 18 runs (light settings): from 5 s (12 atoms, 144 k-points, spin-polarised) to 25 s (24 atoms, 144 k-points, spin-polarised) on 16 vCPUs (AMD EPYC), summing to 3.5 min.", "r²SCAN+rVV10 relaxation, 20 runs: from 5 s (6 atoms, 432 k-points, 2 steps) to 39 s (24 atoms, 144 k-points, spin-polarised, 2 steps) on 16 vCPUs (AMD EPYC), summing to 6.2 min.", "r²SCAN+rVV10 relaxation (6 atoms, 225 k-points, 2 steps): 9 s on 4 vCPUs (AMD EPYC).", "r²SCAN+rVV10 single point with band energies, 3 runs (24 atoms, 144 k-points, spin-polarised): from 40 s (bands at 41 k-points) to 74 s (bands at 110 k-points) on 16 vCPUs (AMD EPYC), summing to 2.6 min.", "Together these used 3.6 vCPU-hours."]}}